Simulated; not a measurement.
{"step": "Al(CH3CH(CH2)CH3)2* + CuI* → Al(CH3CH(CH2)CH3)2I* + Cu*", "abbreviations": {"CH3CH(CH2)CH3": "isobutyl, C4H9"}, "face": "η₂-CuAl(001)", "about": "Part of a network of reactions for the thermal atomic layer deposition of CuAl on itself. The slab was cut from the crystal at rev-vdW-DF2's lattice (a = 12.064, b = 4.085, c = 6.914 Å), and is 11.3 Å thick, with its lowest 70% of atoms held and Al and Cu outermost. That cell is monoclinic, with β = 124.9°. In rev-vdW-DF2 it had the lowest surface energy of 43 endings of 6 low-index faces that aren't polar, each in its smallest cell, at chemical potentials midway between those of the film's equilibria with its two neighbouring solids. In rev-vdW-DF2's tests of this slab with Cl, CO and an adatom, a finer k-mesh than the energies' moved an energy of adsorption by up to 0.02 eV (1.6%), a wider cell (where the site was the same) by 0.01 eV (1.1%), and more held layers by 0.05 eV (3.6%), where the percentages are of those energies' mean size. The film is taken to be this form of the crystal, though it may grow in another, or be amorphous.", "method": "Plane-wave PAW DFT in our DFT code. rev-vdW-DF2 made the structures and vibrations, from starts that learned potentials proposed, and r²SCAN+rVV10, optB88-vdW and RPBE are single points on those structures. optB88-vdW is close kin to rev-vdW-DF2, so their agreement shows little, and RPBE has no dispersion, so it binds large fragments too weakly. A star marks what is adsorbed. Each fragment is alone in its cell on a clean face, where a film that grows is crowded and rough. Energies are electronic, with no zero-point energy unless they say so. The slab is Al72Cu66, with its lowest 96 atoms held, in a cell of 1.48 nm² by 30 Å, with a dipole correction. Its k-mesh is 2×2 shifted for structures and 3×3 shifted for energies, which are extrapolated from a Gaussian smearing of 0.2 eV. Each energy had a search for lower electronic states. rev-vdW-DF2's also tested for a magnet, and the other methods have spin only where it found one. Wavenumbers are with the slab held still, so by the reduced mass the stretch of a bond to one of its atoms is too low, by up to about half where that atom is much the lighter. Reactants and products are each at their lowest found, and apart, from runs that aren't among those timed here. For a metal complex that any cycle doses, a whole silane, H2, O2, O3 and N2O, that is only among the forms in which it lands from the gas. Atoms count as bonded within 1.22 times the sum of their covalent radii plus 0.1 Å, and hollows of different stacking aren't told apart.", "search": "The learned potential PET-MAD began 18 scans and 40 guesses with the bonds half made, and refined the lowest, which it also tried at 24 other places. Another learned potential climbed from 32 copies of the lowest tops. DFT tried 3 of the lowest paths, and a lower one may exist. Moves between sites and conformers are taken to be faster than the step. One calculator jumped between all these structures, which is the likely cause of any warning on its trajectory's energy.", "known_errors": ["Against 15 barriers of small molecules on Ru, Rh, Ir and NiAl, derived from measurements (three are those of functionals that match molecular beams, one of them RPBE), the mean absolute error was 0.41 eV (46% of the mean size) in rev-vdW-DF2, 0.50 (55%) in r²SCAN+rVV10, 0.35 (39%) in optB88-vdW and 0.16 (18%) in RPBE. On average rev-vdW-DF2 put the 7 from the gas 0.56 eV (77%) too low, the 5 splittings on the surface 0.29 eV (31%) too low and the 3 recombinations 0.28 eV (22%) too high. In rev-vdW-DF2, 29 differences between them of over 0.2 eV (0.87 on average) were 58% off, and 86% had the right sign. So rev-vdW-DF2 missed our pass mark (0.2 eV and 25%, with differences under 50% off and 85% right in sign). RPBE met it. Trends between faces are barely tested. No measured case had a halogen, a precursor or a large ligand, or was on Mo or a silicide.", "In all 26 whole reactions that were checked against tabulated enthalpies (of metal halides, carbonyls and RuO₄), all four methods put the way from the gaseous precursor to the film too far uphill, by a mean 1.6 to 1.9 eV a molecule (47% to 57% of the mean size). Their spread doesn't show this error, and how it's shared among the steps is unknown.", "A random 162 steps were searched again on PET-MAD alone, about three times as hard and from another seed. In rev-vdW-DF2 its top was over 0.1 eV lower (about 14% of a typical barrier) in 24, and that much higher in 11. Only 10 of the lower ones were converged saddles that lead to the products, and those were at most 0.5 eV lower.", "As a test of the program alone, VASP made r²SCAN+rVV10 single points on the same structures for 1099 steps of smaller fragments without spin. Its barriers differed from our DFT code's by a mean 0.004 eV (0.6% of their mean size), and by at most 0.03."], "outcome": "The top is a saddle that was converged on DFT's forces, with a negative curvature along its mode. DFT relaxations from its two sides gave the structures before and after it. Those could stop at 0.05 eV/Å, so either may be a shelf and no true minimum.", "top_above_the_reactants_eV": {"rev-vdW-DF2": 0.59, "r²SCAN+rVV10": 0.75, "optB88-vdW": 0.49, "RPBE": 0.69, "range": "0.26 eV, 41% of their mean size (0.26 eV without RPBE)"}, "reaction_energy_eV": {"rev-vdW-DF2": 0.31, "r²SCAN+rVV10": 0.41, "optB88-vdW": 0.25, "RPBE": 0.33, "range": "0.16 eV, 49% of their mean size (0.16 eV without RPBE)", "signs": "agree"}, "rates": {"about": "By transition-state theory, at kT/h over the highest in free energy of the top and the two sides, with no tunnelling, diffusion or count of equivalent paths. Where two fragments meet, a constant is per site, and is to be multiplied by both coverages. The adsorbate's atoms vibrate harmonically on a rigid slab, with imaginary modes and those under 50 cm⁻¹ raised to that, which understates the entropy of what is loosely bound.", "°C": [200, 300, 400], "forward": {"rev-vdW-DF2_zero_point_change_to_the_top_eV": -0.04, "rev-vdW-DF2_prefactor_over_the_top_at_300_°C_per_s": "4.9e+12", "log10_rate_constant_per_s": {"rev-vdW-DF2": [6.8, 7.8, 8.6], "r²SCAN+rVV10": [5.0, 6.4, 7.3], "optB88-vdW": [7.8, 8.7, 9.3], "RPBE": [5.7, 7.0, 7.8], "range": [2.8, 2.3, 2.0], "range_without_RPBE": [2.8, 2.3, 2.0]}}, "backward": {"rev-vdW-DF2_zero_point_change_to_the_top_eV": -0.05, "rev-vdW-DF2_prefactor_over_the_top_at_300_°C_per_s": "8.7e+12", "log10_rate_constant_per_s": {"rev-vdW-DF2": [10.5, 10.9, 11.2], "r²SCAN+rVV10": [9.8, 10.3, 10.8], "optB88-vdW": [10.8, 11.2, 11.5], "RPBE": [9.6, 10.2, 10.7], "range": [1.2, 1.0, 0.8], "range_without_RPBE": [1.0, 0.9, 0.7]}}}, "in_rev-vdW-DF2": {"apart": {"Al(CH3CH(CH2)CH3)2*": "Al to 3 Al and 2 Cu; C to 1 Al", "CuI*": "Cu to 3 Al and 2 Cu; I to 1 Al", "Al(CH3CH(CH2)CH3)2I*": "Al to 1 Al and 1 Cu; C to 1 Al; I to 1 Al", "Cu*": "Cu to 3 Al and 2 Cu"}, "along_the_path": {"before": {"eV_against_the_top_on_the_structures_mesh": -0.31, "parting_Cu28–I29_Å": 2.58, "forming_Al1–I29_Å": 4.77, "bonded": "Al to 2 Al and 1 Cu; Cu to 3 Al and 2 Cu; I to 1 Al"}, "top": {"eV_against_the_top_on_the_structures_mesh": 0.0, "parting_Cu28–I29_Å": 3.38, "forming_Al1–I29_Å": 4.01, "bonded": "Al to 1 Cu; Cu to 3 Al and 2 Cu; I to 2 Al"}, "after": {"eV_against_the_top_on_the_structures_mesh": -0.17, "parting_Cu28–I29_Å": 4.41, "forming_Al1–I29_Å": 2.84, "bonded": "Al to 1 Al and 1 Cu; Cu to 3 Al and 2 Cu; I to 1 Al"}}, "at_the_top": {"bonds_to_the_slab_Å": {"Al1–Cu(s)": [2.39], "Cu28–Al(s)": [2.44, 2.5, 2.52], "Cu28–Cu(s)": [2.48, 2.54], "I29–Al(s)": [2.92, 2.93]}, "own_bonds_Å": {"Al1–C2": 1.99, "C2–C5": 1.53, "C5–C7": 1.53, "C5–C11": 1.53, "Al1–C15": 2.0, "C15–C18": 1.53, "C18–C20": 1.53, "C18–C24": 1.53}, "bader_charge_e": -0.91, "bader_charges_e": {"Al1": 1.95, "C2": -0.66, "C5": 0.08, "C7": 0.02, "C11": 0.02, "C15": -0.67, "C18": 0.08, "C20": 0.02, "C24": 0.02, "Cu28": -0.64, "I29": -0.64}, "work_function_eV": {"clean": 4.1, "with_it": 4.04}, "d_band_centre_of_the_bonded_atoms_when_clean_eV": -3.58, "largest_move_of_a_slab_atom_Å": 0.3, "wavenumbers_cm-1": "11i 35 39 40 49 54 60 81 82 89 93 100 109 131 132 145 163 190 211 229 236 257 265 320 343 373 375 420 431 555 609 625 658 800 808 886 886 931 936 937 938 978 992 1034 1043 1125 1133 1155 1156 1166 1171 1247 1261 1263 1272 1343 1346 1361 1363 1381 1384 1419 1420 1429 1429 1439 1440 1443 1444 2593 2605 2867 2891 2908 2914 2918 2922 2927 2933 2968 2976 2981 2982 2988 2989 2990 2994", "structure_Å": "Al1 0.00 0.00 2.41; C2 1.66 -0.06 3.51; H3 1.39 -0.33 4.55; H4 1.97 1.01 3.56; C5 2.85 -0.92 3.05; H6 2.93 -0.83 1.93; C7 4.19 -0.42 3.59; H8 4.20 -0.47 4.69; H9 5.03 -1.02 3.21; H10 4.37 0.63 3.30; C11 2.63 -2.39 3.38; H12 2.58 -2.53 4.47; H13 1.69 -2.77 2.95; H14 3.45 -3.02 2.99; C15 -1.76 0.26 3.32; H16 -1.62 0.10 4.41; H17 -2.43 -0.56 2.99; C18 -2.45 1.61 3.10; H19 -2.55 1.77 1.99; C20 -3.88 1.64 3.65; H21 -3.87 1.49 4.74; H22 -4.37 2.61 3.43; H23 -4.49 0.84 3.20; C24 -1.62 2.77 3.64; H25 -2.11 3.74 3.44; H26 -0.62 2.81 3.17; H27 -1.48 2.67 4.73; Cu28 -1.20 -6.75 1.10; I29 -1.60 -3.68 2.47; Cu(s) 0.27 0.17 0.04; Cu(s) -1.37 -6.77 -1.37; Al(s) -1.39 -8.97 -0.03; Al(s) -2.69 -4.99 0.09; Cu(s) -3.40 -7.46 0.06; Al(s) 0.94 -6.04 0.16; Al(s) -0.47 -2.26 0.18"}}, "notes": ["Whatever has over nine atoms other than H is in a wider cell than the rest. Each energy is taken against its own cell's clean slab."], "run_times": ["a search for a fragment's poses with the learned potential PET-MAD (165 atoms): 1,478 s on 16 vCPUs (AMD EPYC).", "a search for a step's saddles with the learned potential PET-MAD (167 atoms): 4,091 s on 16 vCPUs (AMD EPYC).", "rev-vdW-DF2 search for a saddle and its ends in our DFT code, with the learned potential PET-MAD choosing the steps, 2 runs (167 atoms): 1,953 to 4,906 s each on 16 vCPUs (AMD EPYC, Intel Xeon).", "rev-vdW-DF2 relaxation of a slab in our DFT code (138 atoms): 83 s on 16 vCPUs (AMD EPYC).", "rev-vdW-DF2 single point on a slab in our DFT code, with a search for lower electronic states, 3 runs (138 to 167 atoms): 58 to 2,344 s each on 16 vCPUs (AMD EPYC, Intel Xeon).", "r²SCAN+rVV10 single point on a slab in our DFT code, with a search for lower electronic states, 2 runs (138 to 167 atoms): 311 to 503 s each on 16 vCPUs (AMD EPYC).", "optB88-vdW single point on a slab in our DFT code, with a search for lower electronic states, 2 runs (138 to 167 atoms): 126 to 238 s each on 16 vCPUs (AMD EPYC, Intel Xeon).", "RPBE single point on a slab in our DFT code, with a search for lower electronic states, 2 runs (138 to 167 atoms): 157 to 166 s each on 16 vCPUs (Intel Xeon).", "searches for saddles and their ends with a learned potential, and not DFT (167 atoms): 24 s on one shared H100.", "rev-vdW-DF2 force constants of an adsorbate by finite differences in our DFT code, 5 runs (167 atoms): 1,169 to 2,768 s each on 16 vCPUs (AMD EPYC, Intel Xeon)."]}